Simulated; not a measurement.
{"formula": "MgCdTe2", "space_group": "P-4m2", "property": "point defect", "of": {"defect": "interstitial Cd"}, "method": {"name": "r²SCAN+rVV10 supercell at one k-point, searched from several starting structures in PBEsol, corrected for its size, and set against HSE06's band edges", "program": "VASP 6.6.1, with our DFT code for the band edges and the permittivity, and pydefect 0.10.1 for the correction", "known_error": "This sort of defect wasn't checked systematically, but donors' levels deeper than 0.1 eV were 0.4 eV from measured ones on average, and anion vacancies' 0.6 eV; formation energies were 0.5 eV off for Schottky and Frenkel pairs, nearly all in halides, and a like calculation of neutral oxygen vacancies was 0.8 eV off."}, "notes": ["Charges from +2 to 0 were calculated, in a supercell of 48 atoms whose images lie 12.1 Å apart. There, at one mean-value k-point, away from Γ, VASP relaxed seven defect structures with PBEsol, and then, with r²SCAN+rVV10, the best at each charge that the defect held. A relaxation stops, often at its first step in the second functional, once it is predicted to gain under 4 meV more in the first or 8 meV in the second, and that gain is counted. One that runs out of steps may have up to 50 meV left. The size correction (after Kumagai and Oba) uses a static permittivity of 8.6 to 8.7 by axis.", "The remaining notes are on the crystal's structure and ground state.", "The gap in r²SCAN+rVV10 is typically 20 to 30% too narrow, by our tests.", "With spin–orbit coupling a gap in r²SCAN+rVV10 is usually too narrow, so it needn't be nearer the real one than the gap without."], "caution": "Some of these results are doubtful; see the notes after them.", "structure": {"cell": {"a": 4.589, "c": 6.454}, "sites": [["Mg", "1a", 0, 0, 0], ["Cd", "1c", 0.5, 0.5, 0.5], ["Te", "2g", 0, 0.5, 0.2445]], "relaxed_in": "r²SCAN+rVV10", "starting_structure": "a calculated one from the Materials Project"}, "values": {"host_band_gap_eV": 2.37, "stable_charges": [2, 1, 0], "further_charges_may_be_stable": true, "transition_levels": [{"charges": "+2/+1", "above_valence_band_eV": 1.57, "below_conduction_band_eV": 0.79}, {"charges": "+1/0", "above_valence_band_eV": 1.79, "below_conduction_band_eV": 0.58}], "formation_energy_with_fermi_level_at_valence_band_top_eV": {"+2": -1.0, "+1": 0.57, "0": 2.36}, "formation_energy_with_fermi_level_in_mid_gap_eV": 1.37, "growth_for_these_energies": {"favours_the_defect": "most", "chemical_potentials_from_elements_at_0_K_eV": {"Cd": 0.0}, "in_equilibrium_with": ["elemental Cd"]}, "opposite_growth": {"chemical_potentials_from_elements_at_0_K_eV": {"Cd": -0.94}, "in_equilibrium_with": ["solid CdTe from the Materials Project", "solid MgTe from the Materials Project", "solid MgTe₂ from the Materials Project"], "adds_to_formation_energy_eV": 0.94}, "unpaired_electrons": {"+2": 0, "+1": 1, "0": 0}, "capture_of_a_carrier": {"charge_before": 1, "captures": "hole", "zero_phonon_line_eV": 1.57, "relaxation_energy_eV": 0.33, "mean_phonon_energy_meV": 19, "huang_rhys_factor": 17.3, "classical_barrier_to_nonradiative_capture_eV": 1.17, "emission_peak_if_radiative_eV": 1.24, "emission_width_at_300_K_eV": 0.31}}, "ground_state": {"method": "r²SCAN+rVV10", "program": "our DFT code", "energy_above_hull_meV_per_atom": 3, "magnetic_order": "none"}, "notes_on_the_results": {"notes": ["Aligned by the mean electrostatic potential, HSE06's valence-band top lies 0.25 eV below r²SCAN+rVV10's, and its conduction-band bottom 0.12 eV above r²SCAN+rVV10's, whose gap is 2.00 eV with the supercell's settings. These values leave out spin–orbit coupling, which narrows the ground state's gap by 0.25 eV. Unless it is said below, a deep level stays put while those edges move, so its depth changes by that edge's shift.", "At a charge of +2, it has 4 Te at 2.83 Å, 4 Mg at 3.33 to 3.36 Å and 2 Cd at 3.34 to 3.38 Å. At a charge of +1, with one unpaired electron and 33% of the atoms' spin on one Cd, it has 4 Te at 2.92 Å, 4 Mg at 3.26 to 3.29 Å and 2 Cd at 3.31 Å. At a charge of 0, it has 4 Te at 3.03 to 3.08 Å, 4 Mg at 3.13 to 3.18 Å and 2 Cd at 3.21 to 3.26 Å.", "These energies put the crystal 3 meV per atom above its competing phases of other formulas, which is within the functional's error, so it is taken as level with them, which narrows the chemical potentials' range or fixes them.", "At a charge of +1 the defect can capture a hole from the valence-band top, which frees 1.57 eV. The atoms then move, by 3.5 amu^½ Å in mass-weighted distance, and give 0.33 eV to phonons, so the emission peaks at 1.24 eV. Of that relaxation, 0.10 eV is the correction for the cell's size, mostly for the ions' polarisation beyond it. The motion and its forces are only those within the cell. By the forces that set off that motion, the phonons' mean energy is 19 meV, and so the Huang–Rhys factor is 17. That makes the band 0.19 eV wide at half its height in the cold, and 0.31 eV at 300 K. The two states' parabolas cross 1.2 eV up, which is the classical barrier to capture without light. Any error in HSE06's gap passes into these energies. Stiff modes rule the phonons' mean energy, so the Huang–Rhys factor is a lower bound. In our tests in GaN, this method's emission peaks were 0.15 to 0.9 eV too low.", "No run was made at a negative charge, since the search stops where PBEsol shows no level of the defect's own for more electrons, so such a state isn't ruled out.", "With the Fermi level less than 0.50 eV above the valence-band top its energy is below zero, so it would form until it had pushed the Fermi level back.", "The charge +1 is stable by only 0.11 eV, which is within this method's error, so it may not be stable at all. Each charge's spin was chosen at a k-point that splits degenerate levels, and in PBEsol unless another came close there, so a higher one may be the true one. Only its likeliest places were calculated, so a lower one may have been missed. Only the nearest neighbours are listed, so longer bonds may be left out."]}, "run_times": {"this_property": ["Our DFT code, r²SCAN single point, 2 runs (4 atoms): 6 s (64 k-points) and 6 s (256 k-points) on 4 vCPUs (AMD EPYC).", "Our DFT code, r²SCAN single point with band energies, 3 runs (4 atoms): from 4 s (245 k-points, bands at 4 k-points) to 9 s (64 k-points, bands at 66 k-points) on 4 vCPUs, summing to 19 s.", "Our DFT code, HSE06 single point with band energies (4 atoms, 64 k-points, bands at 1 k-point): 11 s on 16 vCPUs (AMD EPYC).", "Our DFT code, r²SCAN DFPT Γ-point phonons, permittivity and Born charges with their ground state (4 atoms, 108 k-points, further k-points of its own for the field's response): 1.9 min on 4 vCPUs (Intel Xeon Platinum 8259CL).", "pydefect, finite-size charge corrections, 9 runs: 2 to 3 s each on 4 vCPUs, summing to 21 s.", "Its runs, timed or not, include those on the perfect crystal, and any on an element, but not those behind its hull of competing phases."]}}